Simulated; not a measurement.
{"reaction": "SiF3Cl → SiF3 + Cl", "what": "Loss of Cl from chlorotrifluorosilane as a radical, in the gas", "about": "Each species is calculated as one uncharged molecule in vacuum, in its lowest form found, whatever its form in a real solid, liquid or vapour. Molecules are chosen to fill series, and some have never been made.", "series": ["Loss of Cl from MF3Cl as a radical, in the gas", "Loss of X from SiF3X as a radical, in the gas", "Loss of Cl from SiClZ3 as a radical, in the gas", "Loss of Cl from SiClₙF₄₋ₙ as a radical, in the gas"], "method": {"program": "The DFT code, in Gaussian basis sets, with all electrons and scalar relativity (X2C).", "structures": "Shapes, conformers and spins were searched with the learned potential OrbMol-v2. The lowest few of each spin were then relaxed in PBE0-D3(BJ), which also gave the harmonic vibrations. That used x2c-TZVPPall on C and H, and the energies' basis on other atoms.", "energies": "Single points on those structures, each with a search for lower electronic states, in x2c-TZVPPall (quadruple zeta from K on) with added diffuse functions, and with no counterpoise correction. Open shells are unrestricted, and so is a singlet where that lowers it. Each species has the spin that is lowest in ωB97M-V, which is the main method. ωB97M(2) is a double hybrid.", "CCSD(T)": "On restricted Hartree–Fock orbitals, in x2c-TZVPPall, plus MP2's change on going to x2c-QZVPPall with added diffuse functions. Hf to Hg instead have cc-pwCVTZ-PP and cc-pwCVQZ-PP, with core potentials. The valence is correlated, with any shells just under it, and the rest is frozen. It isn't extrapolated to a complete basis.", "thermal_terms": "An ideal gas at 1 bar, of rigid rotors with PBE0-D3(BJ)'s unscaled harmonic vibrations. The entropy of modes under about 100 cm⁻¹ is damped by Grimme's formula. Only one conformer counts, so entropies and free energies of floppy molecules are rough. All the methods share these terms, and the spin–orbit shift.", "charges_and_bond_orders": "Intrinsic charges and spin populations come from the DFT code's own form of intrinsic atomic orbitals, and bond orders are Wiberg–Mayer indices in similar orbitals.", "spin_orbit_coupling": "Only degenerate radicals' first-order lowering is counted, from their PBE0 orbitals, or for a free atom from the DFT code's built-in PBE atom."}, "check_against_measurements": "On 36 measured main-group bond enthalpies (nearly all to H, halogens or alkyls, and none of them to Ga or In), ωB97M-V is off by a mean of 10 kJ/mol (3.1%), and passes the marks that were set beforehand. Its changes between like molecules are 18% off, and 40 of the 40 clear ones have the right sign. The other methods' mean errors are PBE0-D3(BJ) 4.7% on 39, r²SCAN-D4 5.4% on 39, ωB97M(2) 3.3%, CCSD(T) 3.3% on 38. Cases that the two ωB97M functionals were probably fitted to don't count for those.", "check_of_the_search": "Of 139 random reactions that were searched again, with 2.5 times the effort and other random starts, 0 of 263 species and 2 of 32 saddles came out over 4 kJ/mol lower. The largest fall in a barrier was 41 kJ/mol (13%). The reaction enthalpies moved by a mean of 0.1 kJ/mol (0.04%). That leaves out 1 whose repeat hadn't ended.", "products_less_reactants": {"enthalpy_at_298_K_kJ_per_mol": {"ωB97M-V": 497.4, "PBE0-D3(BJ)": 478.7, "r²SCAN-D4": 480.1, "ωB97M(2)": 489.2, "CCSD(T)": 488.2}, "agreement": "The 5 values agree on its sign. They span 19 kJ/mol, or 4% of ωB97M-V's.", "its_parts_kJ_per_mol": {"ωB97M-V electronic energy": 505.1, "spin–orbit shift": -3.7, "PBE0-D3(BJ) zero-point energy": -7.3, "heating to 298 K": 3.3}, "PBE0-D3(BJ)_entropy_at_298_K_J_per_mol_K": 141, "ωB97M-V_Gibbs_energy_at_1_bar_kJ_per_mol": {"298 K": 455, "500 K": 427, "700 K": 398}, "D3(BJ)_dispersion's_part_of_PBE0's_value_kJ_per_mol": 4.3}, "the_broken_bond_in_PBE0-D3(BJ)": {"ligand": "Cl", "distances_Å": {"Si–Cl": 2.0}, "bond_order": 0.97, "relaxed_force_constant_N_per_m": 347, "ligand's_intrinsic_charge_e": -0.29, "ligand's_Bader_charge_e": -0.74, "electronic_energy_to_part_the_unrelaxed_fragments_kJ_per_mol": 486, "their_relaxation_afterwards_kJ_per_mol": {"the rest": -1, "the ligand": 0}}, "ceilings_on_the_rate": {"method": "A rough ceiling, as no path was searched: the equilibrium constant, times the rate at which the two products would rejoin if every collision of hard spheres 5 Å across did so, and at most kT/h. A barrier to rejoining, a change of spin or the need to line up makes the real rate lower, perhaps by powers of ten. It's the forward rate alone, in the high-pressure limit, so a small molecule at a reactor's pressure can be far slower, and a surface far faster. The rates aren't checked against measurements, and an error of 10 kJ/mol changes one 8-fold at 300 °C. The methods share their entropies, whose error can be tenfold too, and isn't in the spread.", "200 °C": {"log10_of_the_rate_per_s": {"ωB97M-V": -37.7, "PBE0-D3(BJ)": -35.6, "r²SCAN-D4": -35.8, "ωB97M(2)": -36.8, "CCSD(T)": -36.7}, "spread_across_methods_in_powers_of_ten": 2.1, "in_ωB97M-V": {"set_by": "the products' parting", "ΔH_kJ_per_mol": 498, "log10_of_the_prefactor_of_exp(−ΔH/RT)_per_s": 17.3}}, "300 °C": {"log10_of_the_rate_per_s": {"ωB97M-V": -28.1, "PBE0-D3(BJ)": -26.4, "r²SCAN-D4": -26.5, "ωB97M(2)": -27.4, "CCSD(T)": -27.3}, "spread_across_methods_in_powers_of_ten": 1.7, "in_ωB97M-V": {"set_by": "the products' parting", "ΔH_kJ_per_mol": 498, "log10_of_the_prefactor_of_exp(−ΔH/RT)_per_s": 17.3}}, "400 °C": {"log10_of_the_rate_per_s": {"ωB97M-V": -21.4, "PBE0-D3(BJ)": -20.0, "r²SCAN-D4": -20.1, "ωB97M(2)": -20.8, "CCSD(T)": -20.7}, "spread_across_methods_in_powers_of_ten": 1.5, "in_ωB97M-V": {"set_by": "the products' parting", "ΔH_kJ_per_mol": 498, "log10_of_the_prefactor_of_exp(−ΔH/RT)_per_s": 17.2}}}, "species": [{"species": "SiF3Cl", "name": "chlorotrifluorosilane", "formula": "ClF3Si", "spin": "singlet", "starts_relaxed": {"by the learned potential": 16, "by DFT, until clearly higher": 3}, "in_PBE0-D3(BJ)": {"bonds_to_the_centre": [{"ligand": "F", "count": 3, "distances_Å": {"Si–F": 1.566}, "bond_order": 0.69, "relaxed_force_constant_N_per_m": 611, "ligand's_intrinsic_charge_e": -0.54}, {"ligand": "Cl", "count": 1, "distances_Å": {"Si–Cl": 2.0}, "bond_order": 0.97, "relaxed_force_constant_N_per_m": 347, "ligand's_intrinsic_charge_e": -0.29}], "angles_degrees": {"Cl–Si–F": [110], "F–Si–F": [109]}, "centre's_charge_e": {"intrinsic": 1.92, "Bader": 3.26}, "dipole_moment_D": 0.66, "highest_filled_level_eV": -10.47, "orbital_gap_eV": 9.95, "zero_point_energy_kJ_per_mol": 29.5, "entropy_at_298_K_J_per_mol_K": 308, "strongest_harmonic_infrared_bands_[cm⁻¹,km/mol]": [[340, 78], [590, 100], [876, 215], [1005, 365]], "atoms_Å": "Si 0.000 0.000 0.000; F -0.237 -1.109 -1.079; F -1.382 0.632 0.375; F 0.604 -0.671 1.280; Cl 1.240 1.402 -0.703"}}, {"species": "SiF3", "name": "silicon trifluoride", "formula": "F3Si", "spin": "doublet", "⟨S²⟩_in_ωB97M-V": 0.751, "starts_relaxed": {"by the learned potential": 16, "by DFT, until clearly higher": 3}, "in_PBE0-D3(BJ)": {"bonds_to_the_centre": [{"ligand": "F", "count": 3, "distances_Å": {"Si–F": 1.581}, "bond_order": 0.73, "relaxed_force_constant_N_per_m": 555, "ligand's_intrinsic_charge_e": -0.54}], "angles_degrees": {"F–Si–F": [108]}, "centre's_charge_e": {"intrinsic": 1.63, "Bader": 2.55}, "centre's_intrinsic_spin_population": 0.83, "dipole_moment_D": 1.11, "highest_filled_level_eV": -7.92, "orbital_gap_eV": 4.48, "zero_point_energy_kJ_per_mol": 22.1, "entropy_at_298_K_J_per_mol_K": 283, "strongest_harmonic_infrared_bands_[cm⁻¹,km/mol]": [[282, 20], [399, 58], [826, 75], [954, 371]], "atoms_Å": "Si 0.000 0.000 0.000; F -1.015 0.765 0.940; F -0.079 0.652 -1.438; F 1.459 0.234 0.562"}}, {"species": "Cl", "name": "chlorine atom", "formula": "Cl", "smiles": "[Cl]", "spin": "doublet", "⟨S²⟩_in_ωB97M-V": 0.752}], "run_times": ["search over shapes, conformers and spins, with the learned potential OrbMol-v2, 2 runs (4 to 5 atoms): 26 to 37 s each on 4 vCPUs (AMD EPYC).", "PBE0-D3(BJ) relaxations and vibrations, in the DFT code, 3 runs (1 to 5 atoms): 5 to 125 s each on 4 vCPUs (AMD EPYC, Intel Xeon).", "single points in four functionals, with PBE0's charges and bond orders, in the DFT code, 3 runs (1 to 5 atoms): 7 to 34 s each on 4 vCPUs (AMD EPYC, Intel Xeon).", "CCSD(T) in a triple-zeta basis, and MP2 in a quadruple-zeta one, in the DFT code (5 atoms): 20 s on 8 vCPUs (AMD EPYC).", "CCSD(T) in a triple-zeta basis, and MP2 in a quadruple-zeta one, in the DFT code, 2 runs (1 to 4 atoms): 4 to 16 s each on 4 vCPUs (AMD EPYC).", "PBE0-D3(BJ) single points of the two unrelaxed fragments, in the DFT code (4 atoms): 6 s on 4 vCPUs (AMD EPYC)."]}